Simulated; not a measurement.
{"formula": "Ba3EuBr8", "space_group": "I4/mmm", "property": "orbital make-up of the electronic states", "method": {"name": "r²SCAN+rVV10, with Löwdin's projections of the states", "program": "our DFT code", "known_error": "In our tests on 61 crystals, our DFT code and VASP agreed within 0.05 eV on a centre and 1 point on a share nine times in ten, but another choice of orbitals often changes a share by 10 to 60% of itself, and typically moves a centre by 0.1 eV, or by 0.3 for an early metal's d and 0.7 for a metal's p."}, "notes": ["Our DFT code projects the states on free atoms' orbitals, made orthogonal by Löwdin's method, and our own script averages over energy, so counts and shares are approximate.", "A shell's centre is the mean energy of the middle 80% of its filled states, over all its element's atoms, and its marks are the means around their 10% and 90% points. Its count includes its share of the bonds, so a formally empty shell has one too.", "Energies are from the valence-band top, and states are counted down to −12 eV, or −17 for Ba 5p, Eu 5d and Br 4p. A shell may have gaps between its marks, so its centre is a mean and needn't be a level. Weight in a distant band can pull a mark far out, and the centre too.", "The shares of the highest filled and the lowest empty state are means over any states that are degenerate with them. Those within 0.3 eV can differ, since a flatter band nearby can outweigh that state.", "The rest of the states lies in shells that aren't named, such as most elements' outer s, or in no orbital, as between the atoms. Most metals' empty p shells aren't projected on, so their neighbours' counts and shares take in part of that weight.", "The empty d shell of Ba is projected on for the shares, and not for the counts.", "The d shells of Ba and Eu are wide enough to take in part of the neighbours' states, so their weight in the filled states can be too high.", "These states are calculated without spin–orbit coupling, which would split Ba 5p, Br 4p and Eu 4f.", "The remaining notes are on the crystal's structure and ground state.", "r²SCAN can make the volume of a compound of divalent Eu 5% too small.", "r²SCAN puts europium's filled 4f states too high, so the real gap may be much wider than r²SCAN's.", "r²SCAN+rVV10 can choose the wrong magnetic order, or give one to a crystal that really has none."], "caution": "The crystal's structure or ground state is in some doubt; see the notes after the results.", "values": {"filled_shells": {"Ba 5p": {"electrons_per_atom": 6.0, "centre_eV": -14.31, "lower_mark_eV": -14.7, "upper_mark_eV": -14.1}, "Eu 5d": {"electrons_per_atom": 1.1, "centre_eV": null, "lower_mark_eV": null, "upper_mark_eV": -3.9}, "Eu 4f": {"electrons_per_atom": 7.0, "centre_eV": -0.08, "lower_mark_eV": -0.1, "upper_mark_eV": 0.0}, "Br 4p": {"electrons_per_atom": 5.7, "centre_eV": -4.35, "lower_mark_eV": -5.2, "upper_mark_eV": -3.5}}, "shares_within_0.3_eV_of_the_valence_band_top_percent": {"Eu 4f": 99, "Br 4p": 1}, "shares_within_0.3_eV_of_the_conduction_band_bottom_percent": {"Ba 5d": 66, "Br 4p": 5, "Eu 5d": 2, "the rest": 27}, "shares_of_the_highest_filled_state_percent": {"Eu 4f": 97, "Br 4p": 3}, "shares_of_the_lowest_empty_state_percent": {"Ba 5d": 73, "Br 4p": 3, "Eu 5d": 1, "the rest": 23}, "other_spins_edge_below_the_valence_band_top_eV": 3.16, "other_spins_edge_above_the_conduction_band_bottom_eV": 0.12, "top_and_bottom_have_opposite_spins": false}, "structure": {"cell": {"a": 7.574, "c": 15.137}, "sites": [["Ba", "2a", 0, 0, 0], ["Ba", "4d", 0, 0.5, 0.25], ["Eu", "2b", 0, 0, 0.5], ["Br", "16m", 0.244, 0.244, 0.3778]], "relaxed_in": "r²SCAN+rVV10", "starting_structure": "a calculated one, made by putting other elements into a structure from the Materials Project or the Crystallography Open Database and relaxing it with the learned potential PET-OMat"}, "ground_state": {"method": "r²SCAN+rVV10", "program": "our DFT code", "energy_above_hull_meV_per_atom": 31, "magnetic_order": "ferromagnetic", "kind_of_order_is_decided_in_this_method": false}, "notes_on_the_results": {"notes": ["Part of Eu 5d lies far down, among the s bands, which pull its lower mark down to −16.6 eV, and can pull its centre too, which comes out at −7.22 eV, so neither is given as a value.", "The highest energy at which Ba 5p holds most of the states is −14.01 eV, and the next band begins 8.20 eV above that.", "The remaining notes are on the crystal's structure and ground state.", "The magnetic order is undecided, since the lowest states are too close to rank with confidence. The spins lie 7.6 Å or more apart and hardly couple, so they would be paramagnetic at all but the lowest temperatures."]}, "run_times": {"this_property": ["Our DFT code, r²SCAN+rVV10 single point with density of states, 2 runs (12 atoms, 4×4×4 k-mesh, 8×8×8 k-mesh for the density of states, spin-polarised): 68 to 99 s each on 16 vCPUs (Intel Xeon).", "Of these, the runs added for the analysis of the shells (methods run: r²SCAN+rVV10) used 18 vCPU-minutes.", "Of these, the runs added for the analysis of the band edges (methods run: r²SCAN+rVV10) used 26 vCPU-minutes.", "A calculation may also rest on runs that weren't added for it."]}}